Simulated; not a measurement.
{"formula": "BiIn2IrO8", "space_group": "Cmmm", "property": "lattice thermal conductivity", "of": {"temperature_K": 600}, "method": {"name": "the phonons' Boltzmann equation with three-phonon, four-phonon and isotope scattering but none by spins, and wave-like tunnelling between branches, on forces from r²SCAN", "program": "The DFT code, phono3py 4.13 and FourPhonon 1.3, with our own scripts for the force constants", "known_error": "In our test of r²SCAN near 300 K on 44 crystals that are bonded in three dimensions, it lay typically 13% above single crystals' measured values and 50% above polycrystals', and one in ten was off by a factor of 2. None of those was a metal or a magnet, or held hydrogen."}, "notes": ["The crystal is taken as perfectly ordered, and any mixing of its elements on one kind of site, as in a solid solution, would usually lower the conductivity, and greatly if their masses differ widely.", "The conductivity is a mean over directions, for the perfect lattice as it is at 0 K, whether or not that survives to this temperature.", "The force constants were fitted to the forces in 58 randomly displaced supercells, with Born charges found by perturbation theory with PBEsol+U, on the crystal as relaxed in that, with a U of 2.5 eV on Ir.", "The strongest bonds set the cubic forces' share, which says little of a loosely held atom.", "The carriers' medians are weighted by the heat that each mode carries, and that of the free path needn't be the product of the other two. These medians follow whichever modes still carry the heat, so more scattering can raise them.", "Branches are counted from the lowest at each wavevector.", "The phonons' mesh has 686 wavevectors, and a listed mode's share of the heat is that of all its equivalent wavevectors together. The modes nearest Γ also stand for the longer waves that the mesh misses, so their shares, and those of the lowest frequencies, depend on the mesh. The four-phonon rates are sampled at random, so the lifetime and share of a mode that is scattered mostly that way can be far off.", "Tunnelling between branches is in the conductivity, and is left out of the shares of the heat and of the medians.", "An element's sites are numbered in the order in which the structure lists them.", "The heat capacity and the diffusivity too are the vibrations' alone.", "Wavevectors q are in the reciprocal axes of the conventional cell.", "The vibrations are calculated without spin–orbit coupling, which can shift them with such heavy atoms.", "The remaining notes are on the crystal's structure and ground state.", "The magnetic orders were compared without spin–orbit coupling, which is strong on Ir, and can change which is lowest.", "r²SCAN can choose the wrong magnetic order, or give one to a crystal that really has none."], "caution": "The crystal's structure or ground state is in some doubt; see the notes after the results.", "values": {"conductivity_W_per_m_K": 6.9, "conductivity_by_axis_W_per_m_K": {"a": 6.9, "b": 4.7, "c": 9.1}, "isotopically_pure_conductivity_W_per_m_K": 6.9, "conductivity_in_100_nm_grains_W_per_m_K": 5.0, "conductivity_by_axis_within_one_100_nm_grain_W_per_m_K": {"a": 5.1, "b": 3.4, "c": 6.5}, "frequency_below_which_heat_is_carried_in_100_nm_grains_cm-1": {"50%": 83, "90%": 211}, "percent_of_heat_by_the_lowest_three_branches_in_100_nm_grains": 62, "lattice_thermal_diffusivity_mm2_per_s": 2.3, "isochoric_heat_capacity_MJ_per_m3_K": 3.04, "heat_carriers": {"median_free_path_nm": 24, "median_speed_km_per_s": 2.9, "median_lifetime_ps": 7.7, "percent_of_heat_capacity_that_carries_half_the_heat": 1.4}, "frequency_below_which_heat_is_carried_cm-1": {"50%": 68, "90%": 193}, "percent_of_heat_by_frequency_cm-1": {"0 to 25": 10, "25 to 50": 20, "50 to 75": 27, "75 to 100": 14, "100 to 125": 9, "125 to 150": 5, "150 to 175": 3, "175 to 200": 3, "200 to 225": 3, "225 to 250": 2, "over 250": 5}, "percent_of_heat_by_branch": {"1": 24, "2": 27, "3": 21, "4": 4, "5": 4, "6": 2, "7 to 36": 19}, "modes_that_carry_the_most_heat": [{"branch": 3, "at": "q = (0, 0, 1/7)", "equivalent_wavevectors": 2, "frequency_cm-1": 50, "speed_km_per_s": 6.8, "lifetime_ps": 35, "percent_of_heat": 3.8}, {"branch": 2, "at": "q = (0, 1/7, 0)", "equivalent_wavevectors": 2, "frequency_cm-1": 19, "speed_km_per_s": 2.7, "lifetime_ps": 170, "percent_of_heat": 2.6}, {"branch": 3, "at": "q = (1/7, 1/7, 1/7)", "equivalent_wavevectors": 8, "frequency_cm-1": 69, "speed_km_per_s": 5.7, "lifetime_ps": 11, "percent_of_heat": 2.4}, {"branch": 3, "at": "q = (0, 1/7, 1/7)", "equivalent_wavevectors": 4, "frequency_cm-1": 59, "speed_km_per_s": 5.9, "lifetime_ps": 16, "percent_of_heat": 2.2}, {"branch": 3, "at": "q = (1/7, 1/7, 0)", "equivalent_wavevectors": 4, "frequency_cm-1": 50, "speed_km_per_s": 6.1, "lifetime_ps": 13, "percent_of_heat": 1.8}, {"branch": 3, "at": "q = (1/7, 0, 1/7)", "equivalent_wavevectors": 4, "frequency_cm-1": 65, "speed_km_per_s": 6.1, "lifetime_ps": 12, "percent_of_heat": 1.8}, {"branch": 1, "at": "q = (0, 0, 1/7)", "equivalent_wavevectors": 2, "frequency_cm-1": 20, "speed_km_per_s": 2.7, "lifetime_ps": 110, "percent_of_heat": 1.8}, {"branch": 1, "at": "q = (1/7, 1/7, 0)", "equivalent_wavevectors": 4, "frequency_cm-1": 29, "speed_km_per_s": 2.9, "lifetime_ps": 50, "percent_of_heat": 1.6}], "heat_capacity_weighted_anharmonic_linewidth_percent_of_frequency": 3.2, "cubic_forces_at_classical_thermal_displacements_percent_of_harmonic": 20, "four_phonon_percent_of_heat_carrying_phonons_scattering": 16, "tunnelling_percent_of_conductivity": 6}, "structure": {"cell": {"a": 6.732, "b": 6.913, "c": 6.536}, "sites": [["Bi", "2a", 0, 0, 0], ["In", "4l", 0, 0.5, 0.2564], ["Ir", "2d", 0, 0, 0.5], ["O", "4g", 0.3078, 0, 0], ["O", "4h", 0.2855, 0, 0.5], ["O", "8n", 0, 0.1839, 0.2697]], "relaxed_in": "r²SCAN", "starting_structure": "a calculated one from the Alexandria database"}, "ground_state": {"method": "r²SCAN", "program": "dft", "energy_above_hull_meV_per_atom": 8, "magnetic_order": "antiferromagnetic"}, "notes_on_the_results": {"notes": ["The forces are those of the antiferromagnetic state that was calculated, at 0 K. Its spins then have less symmetry than the crystal, so the fit averages the force constants over their domains, and misses the harmonic forces by 0.9%. Heat that the spins carry is left out, and so is their scattering of phonons. That scattering would lower the lattice's part, above all where the spins are disordered. In our test at 300 K, MnF₂, MnO and MnTe, and NiO and Fe₂O₃ with a U, came out at 0.7 to 1.4 times their measured conductivities, but Cr₂O₃ at 3.4 times.", "The conductivity would be 26% higher without four-phonon scattering, and 1% higher in the relaxation-time approximation.", "Our own correction for the longest sound waves, which phono3py's mesh samples poorly, gives 11% of the conductivity.", "The grains' walls are taken to scatter every phonon. The conductivity in grains includes 0.40 W/(m K) of tunnelling, which was calculated again with the walls' scattering added to the modes' widths. The values by axis within one grain include tunnelling.", "Tunnelling isn't calculated again for the mean values without four-phonon scattering and with one isotope of each element, but is held at 0.40 W/(m K).", "By the fitted force constants, the lowest optical mode at Γ is 85 cm⁻¹, with 100% of its kinetic energy on O (42% on O3 and 34% on O1); and the lowest mode of the waves that double the cell, at q = (1, 0, 1/2), is 50 cm⁻¹, moving the atoms mostly along b, with 73% of its kinetic energy on Bi and 20% on In. A mode can be low because its atoms are heavy, so these shares needn't show which atom is held most loosely.", "A separate calculation of its harmonic spectrum, by frozen waves, found no imaginary mode at its own wavevectors.", "The remaining notes are on the crystal's structure and ground state.", "Without a U, the gap in r²SCAN of a compound with moments on an open d shell can be several times too narrow."]}, "run_times": {"this_property": ["Drawing of randomly displaced supercells: 2 s on 4 vCPUs (AMD EPYC).", "r²SCAN single point, 62 runs (spin-polarised): from 18 s (96 atoms, 4 k-points) to 1.8 min (120 atoms, 12 k-points) on 16 vCPUs, summing to 47 min.", "PBEsol+U single point, 4 runs (24 atoms, spin-polarised): from 9 s (16 k-points, light settings) to 18 s (32 k-points) on 4 vCPUs (AMD EPYC), summing to 53 s.", "PBEsol+U single point, 2 runs (24 atoms, spin-polarised): 13 s (128 k-points) and 16 s (120 k-points) on 16 vCPUs (AMD EPYC).", "PBEsol+U search for the lowest filling of the orbitals, 2 runs (24 atoms, 12 k-points, spin-polarised, light settings): 7 s each on 4 vCPUs (AMD EPYC).", "PBEsol+U relaxation (24 atoms, 54 k-points, spin-polarised, 6 steps): 15 s on 16 vCPUs (AMD EPYC).", "PBEsol+U single point with band energies, 3 runs (24 atoms, 120 k-points, spin-polarised): from 16 s (bands at 15 k-points) to 33 s (bands at 133 k-points) on 16 vCPUs (AMD EPYC), summing to 69 s.", "PBEsol+U DFPT permittivity and Born charges with their ground state (24 atoms, 120 k-points, further k-points of its own for the field's response, spin-polarised): 2.4 min on 16 vCPUs (AMD EPYC).", "phono3py and FourPhonon, phonon Boltzmann transport with three-phonon scattering and randomly sampled four-phonon processes, after a fit of force constants to given forces (12 atoms, 686 three-phonon q-points): 3.5 min on 16 vCPUs (AMD EPYC).", "Together these used 15 vCPU-hours."]}}